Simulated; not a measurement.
{"formula": "GdCu4Au", "space_group": "F-43m", "property": "Mössbauer parameters", "of": {"nucleus": "197Au"}, "method": {"name": "r²SCAN", "program": "dft", "known_error": "In our tests on ten salts, and no alloy, its splittings missed the measured ones by 0.4 mm/s on average, and by as much where they were small."}, "notes": ["The parameters are for atoms at rest. They are calculated with harder PAW data than usual. Velocities are for the γ ray of 77.3 keV.", "The hyperfine field rests on the calculated magnetic order, leaves out its orbital and dipolar parts, which can be as large, and isn't given as a value. It has hardly been tested at this nucleus, and may be several times off.", "The line was fitted to shifts from −1.47 to +2.45 mm/s, so one outside that range may be further off.", "The values leave out spin–orbit coupling.", "The remaining notes are on the crystal's structure and ground state.", "r²SCAN can choose the wrong magnetic order in a metal."], "caution": "The crystal's structure or ground state is in some doubt; see the notes after the results.", "values": {"sites": {"Au": {"isomer_shift_mm_per_s": null, "quadrupole_splitting_mm_per_s": 0, "contact_hyperfine_field_T": null}}}, "structure": {"cell": {"a": 7.096}, "sites": [["Gd", "4a", 0, 0, 0], ["Cu", "16e", 0.6239, 0.6239, 0.6239], ["Au", "4c", 0.25, 0.25, 0.25]], "relaxed_in": "r²SCAN", "starting_structure": "a calculated one from the Materials Project"}, "ground_state": {"method": "r²SCAN", "program": "dft", "energy_above_hull_meV_per_atom": 0, "magnetic_order": "ferromagnetic", "kind_of_order_is_decided_in_this_method": false}, "notes_on_the_results": {"notes": ["At Au the isomer shift comes out as +2.74 mm/s.", "At Au the calculation gives a contact hyperfine field of −64.2 T, counted as positive along the crystal's net spin moment.", "By Löwdin's projections, Au's d orbitals hold 9.65 electrons. These counts move charge from anions to cations, so they compare only between sites with like neighbours, and to about 0.03 electron.", "The isomer shift is against a source in Pt, from the density at the nucleus by a straight line that is fitted to the measured shifts of 12 sites. It misses those by nearly a fifth of their range, so the shift isn't given as a value.", "The remaining notes are on the crystal's structure and ground state.", "The magnetic order is undecided, since the lowest states are too close to rank with confidence.", "A further run with spin–orbit coupling ended with markedly other moments than the ground state's, which may or may not be the coupling's doing."]}, "run_times": {"this_property": ["r²SCAN single point with electric field gradients, 2 runs (6 atoms, spin-polarised, 800 eV cutoff): 3.0 min (13×13×13 k-mesh) and 6.1 min (16×16×16 k-mesh) on 4 vCPUs (AMD EPYC).", "r²SCAN single point (6 atoms, 1,024 k-points, spin-polarised): 2.3 min on 4 vCPUs (AMD EPYC).", "Together these used 46 vCPU-minutes."]}}